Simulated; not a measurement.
{"formula": "InTiVBr6", "space_group": "C2", "property": "relaxed structure and formation energy", "method": {"name": "r²SCAN+U+rVV10 (U = 1.4 eV on Ti and 1 eV on V)", "program": "dft", "known_error": "On oxides and halides with a U in our tests, it missed measured formation enthalpies by 0.03 eV per atom and volumes by 2% on average. Its competing phases and elements may have used any of our builds. Put on one zero, their energies agreed within 0.13 meV per atom in nine of ten, but about one magnetic run in fifty ended in another state."}, "notes": ["A learned potential took the relaxation's first steps, and DFT finished it. No distortion of lower symmetry was looked for, except any that an order of spins or orbitals brings, so the crystal may be unstable against one.", "The hull is built from a list of measured and predicted phases of these elements, in the same method. Most of those were relaxed by a learned potential and then loosely by DFT, which in a few left the potential's cell as it was.", "The energies of the metals with a U, and of O₂, F₂ and Cl₂, each have a shift that is fitted to measured formation enthalpies.", "A label such as Br1 counts that element's sites, in the structure's order.", "The crystal's structure is within 0.1 Å of space group P312.", "Our list of phases has no other structure of this formula, so none was compared.", "In our tests on five chlorides and bromides, the gap in r²SCAN with a U was up to 1.5 eV too narrow.", "r²SCAN+U+rVV10 can choose the wrong magnetic order, or give one to a crystal that really has none.", "With a U, an order of the d orbitals can distort a crystal far more than it really does."], "caution": "Some of these results are doubtful; see the notes after them.", "structure": {"cell": {"a": 6.797, "b": 11.768, "c": 6.937, "beta": 90.1}, "sites": [["In", "2a", 0, 0, 0], ["Ti", "2b", 0, 0.3348, 0.5], ["V", "2b", 0, 0.67, 0.5], ["Br", "4c", 0.1298, 0.5002, 0.715], ["Br", "4c", 0.1816, 0.1887, 0.7151], ["Br", "4c", 0.189, 0.8164, 0.7196]], "relaxed_in": "r²SCAN+U+rVV10 (U = 1.4 eV on Ti and 1 eV on V)", "before_relaxation": {"source": "a calculated one from the Alexandria database", "space_group": "P312", "cell": {"a": 6.812, "c": 7.209}, "sites": [["In", "1a", 0, 0, 0], ["Ti", "1d", "1/3", "2/3", 0.5], ["V", "1f", "2/3", "1/3", 0.5], ["Br", "6l", 0.0003, 0.3734, 0.2928]]}}, "values": {"formation_energy_eV_per_atom": -1.164, "energy_above_hull_meV_per_atom": 40, "band_gap_eV": 1.01, "gap_is_direct": false, "least_direct_gap_eV": 1.15, "density_g_per_cm3": 4.15, "volume_Å3_per_atom": 30.83, "magnetic_order": "ferromagnetic", "kind_of_order_is_decided_in_this_method": false, "net_moment_μB_per_formula_unit": 4.0, "dimensions_of_bonding": 3, "is_polar": false, "nearest_neighbours_Å": {"Ti–Br": 2.59, "V–Br": 2.63, "In–Br": 3.18}, "neighbours": {"In": "6 Br (2 at 3.18, 2 at 3.20 and 2 at 3.22 Å) [InBr₆ octahedron, angles 86 to 94°]", "Ti": "6 Br (2 at 2.59, 2 at 2.60 and 2 at 2.62 Å) [TiBr₆ octahedron, angles 83 to 97°]", "V": "6 Br (2 at 2.63 and 4 at 2.64 Å) [VBr₆ octahedron, angles 82 to 98°]", "Br1": "1 Ti at 2.60 Å, 1 V at 2.64 Å (Ti–Br–V 97°) and 1 In at 3.20 Å", "Br2": "1 Ti at 2.59 Å, 1 V at 2.64 Å (Ti–Br–V 97°) and 1 In at 3.22 Å", "Br3": "1 Ti at 2.62 Å, 1 V at 2.63 Å (Ti–Br–V 96°) and 1 In at 3.18 Å"}, "shortest_distances_of_other_pairs_Å": {"Ti–V": 3.91}, "lowest_mixture_of_other_formulas": [{"formula": "TiBr3", "space_group": "P-1", "share_of_atoms": 0.444, "formation_energy_eV_per_atom": -1.432, "structure_is_from": "the Materials Project"}, {"formula": "VBr2", "space_group": "P-3m1", "share_of_atoms": 0.333, "formation_energy_eV_per_atom": -1.209, "structure_is_from": "the Materials Project"}, {"formula": "InBr", "space_group": "Cmcm", "share_of_atoms": 0.222, "formation_energy_eV_per_atom": -0.741, "structure_is_from": "the Materials Project"}], "energy_above_that_mixture_meV_per_atom": 40}, "notes_on_the_results": {"notes": ["The crystal's relaxation began in space group P312 with 9 atoms in the primitive cell, and didn't keep that symmetry.", "Through its 6 Br, In shares corners with 6 Ti and 6 V. Through its 6 Br, Ti shares edges with 3 V, and corners with 6 In. Through its 6 Br, V shares edges with 3 Ti, and corners with 6 In.", "The formation energy is relative to fcc In, Ti's fitted energy, V's fitted energy and solid Br₂.", "The magnetic order is undecided, since the lowest states are too close to rank with confidence.", "The gap depends on the order: in r²SCAN+U+rVV10 and on the same k-points, another state, with opposed spins and no net moment, has a gap that is 0.19 eV wider.", "Occupations of the d shells' natural orbitals, out of 1 for each spin, with U = 1.4 eV on Ti and 1 eV on V: Ti, majority 0.99, 0.29, 0.26, 0.12 × 2 and minority 0.23, 0.22, 0.08 × 2, 0.06; V, majority 0.99 × 2, 0.98, 0.17 × 2 and minority 0.13 × 2, 0.03 × 3.", "The electrons with a U may settle in several states, and this is the lowest that a search found in this cell. The orbitals with a U have less symmetry than the starting structure, and the atoms were free to follow.", "The band gap is indirect, from the zone-boundary point k = (0, 1, 0) to a point near k = (0.67, 0, −0.33). Both edges of the gap belong to the majority spin. The least direct gap within one spin lies at a point near k = (0.52, 0.06, 0.03). Here k is in the reciprocal axes of the conventional cell."]}, "run_times": {"relaxation_and_ground_state": ["The learned potential PET-OMat, first guess at the structure, which DFT may not use (9 atoms): 9 s on 4 vCPUs (AMD EPYC).", "r²SCAN+U+rVV10 single point, 21 runs: from 15 s (9 atoms, 3×3×3 k-mesh, spin-polarised, light settings) to 55 s (9 atoms, 36 k-points, spin-polarised) on 4 vCPUs (Intel Xeon), summing to 8.8 min.", "r²SCAN+U+rVV10 single point, 5 runs (12 k-points, spin-polarised, light settings): from 9 s (18 atoms) to 51 s (36 atoms) on 16 vCPUs (Intel Xeon), summing to 1.7 min.", "r²SCAN+U+rVV10 search for the lowest filling of the orbitals, 3 runs (9 atoms, 12 k-points, spin-polarised, light settings): 31 s to 6.8 min each on 4 vCPUs (Intel Xeon), summing to 12 min.", "r²SCAN+U+rVV10 relaxation, 7 runs (spin-polarised): from 18 s (9 atoms, 144 k-points, 2 steps) to 9.4 min (36 atoms, 48 k-points, 7 steps) on 16 vCPUs (Intel Xeon), summing to 14 min.", "r²SCAN+U+rVV10 single point with band energies, 3 runs (9 atoms, 192 k-points, spin-polarised): from 13 s (bands at 17 k-points) to 38 s (bands at 77 k-points) on 16 vCPUs, summing to 87 s.", "Together these used 5.9 vCPU-hours."]}}